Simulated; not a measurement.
{"formula": "Ag5Sn", "space_group": "C2", "property": "plasma frequency and Fermi velocity", "method": {"name": "r²SCAN", "program": "The DFT code and BoltzTraP2 26.3.1", "known_error": "In our tests on 28 metals, its plasma frequencies missed the measured ones by 13% in the median and were mostly too high, most of all in the magnets Fe and FeSn, at 1.7 and 2.6 times the measured."}, "notes": ["BoltzTraP2 interpolated the bands from 3872 irreducible k-points. The sums over the Fermi surface are at 300 K, without spin–orbit coupling. The plasma frequency is Drude's, unscreened. All electrons are taken to have one mean free path λ, which isn't calculated. Correlations that make electrons heavier are left out.", "The remaining notes are on the crystal's structure and ground state.", "r²SCAN puts grey tin, the reference for Sn, about 0.1 eV per atom too far below white tin, the metal (against the real difference in Mehl et al., arXiv:2010.07168). So a metal's formation energy can be about 0.1 eV too high for each Sn atom, as our fit to measured intermetallics also finds, with a wide scatter. That changes its energy above the hull only where elemental Sn is a competing phase."], "structure": {"cell": {"a": 8.908, "b": 5.112, "c": 5.653, "beta": 121.75}, "sites": [["Ag", "2a", 0, 0, 0], ["Ag", "4c", 0.1654, 0.5034, 1.0002], ["Ag", "4c", 0.1664, 0.6673, 0.4993], ["Sn", "2b", 0, 0.167, 0.5]], "relaxed_in": "r²SCAN", "starting_structure": "a calculated one from the Alexandria database"}, "values": {"plasma_frequency_eV": 6.25, "rms_fermi_velocity_1e5_m_per_s": 9.87, "resistivity_times_mean_free_path_1e-16_ohm_m2": 13.1, "lowest_plasma_frequency_eV": 6.2, "highest_plasma_frequency_eV": 6.31, "resistivity_times_mean_free_path_along_best_axis_1e-16_ohm_m2": 12.8, "resistivity_times_mean_free_path_along_worst_axis_1e-16_ohm_m2": 13.6}, "ground_state": {"method": "r²SCAN", "program": "dft", "energy_above_hull_meV_per_atom": 15, "magnetic_order": "none"}, "notes_on_the_results": {"notes": ["The plasma frequency is 6.31 eV at 4° from the normal to the ab plane, 6.23 at 4° from a and 6.20 along b, with a root mean square of 6.25. On their own k-mesh, these sums have 0.28 states per eV and atom at the Fermi level.", "The resistivity times λ is 12.8 × 10⁻¹⁶ Ω m² along b, 12.9 at 3° from a and 13.6 at 3° from the normal to the ab plane, with a harmonic mean of 13.1.", "The remaining notes are on the crystal's structure and ground state.", "The crystal's structure is within 0.1 Å of space group R32."]}, "run_times": {"this_property": ["r²SCAN single point with band energies (6 atoms, 400 k-points, bands at 185 k-points): 27 s on 4 vCPUs (AMD EPYC).", "r²SCAN single point with band energies, 9 runs (6 atoms, 400 k-points): from 13 s (bands at 320 k-points) to 34 s (bands at 1,291 k-points) on 16 vCPUs (AMD EPYC), summing to 3.2 min.", "BoltzTraP2, band interpolation and Boltzmann transport, 3 runs (6 atoms, 4 bands): from 9 s (185 irreducible k-points) to 13 s (1,379 irreducible k-points) on 4 vCPUs (Intel Xeon), summing to 31 s.", "BoltzTraP2, band interpolation and Boltzmann transport (6 atoms, 4 bands, 3,872 irreducible k-points): 43 s on 32 vCPUs (Intel Xeon).", "Together these used 78 vCPU-minutes."]}}